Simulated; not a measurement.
{"formula": "BiHg4Se2Cl5", "space_group": "P2_1/c", "property": "refractive index and optical absorption", "method": {"name": "r²SCAN+rVV10 by independent particles, moved to HSE06's gap, without excitons, local fields, phonons or spin–orbit coupling", "program": "dft", "known_error": "In our tests on 54 crystals with direct gaps over 1.2 eV, it missed the refractive index measured below the gap by 3% on average, while Abbe numbers were about a quarter too high, and absorption near the edge was often only half the measured."}, "notes": ["If p, d or f levels of Bi and Hg form a band edge, spin–orbit coupling mixes them, which can brighten a weak or forbidden transition, though not one that parity forbids, and can shrink the spread between polarisations.", "The onsets share the error of HSE06's gap. In our tests on 56 compounds of Tl, Pb or Bi, HSE06 without spin–orbit coupling missed the measured gap by 0.5 eV on average, and was usually too wide.", "Coordinates of k are in the reciprocal axes of the conventional cell.", "The remaining notes are on the crystal's structure and ground state.", "Without spin–orbit coupling, the gap in r²SCAN+rVV10 of a compound of Pb, Bi or Po can be far wider than the real one, as it is in PbTe and Bi₂Te₃.", "With spin–orbit coupling a gap in r²SCAN+rVV10 is usually too narrow, so it needn't be nearer the real one than the gap without."], "caution": "Some of these results are doubtful; see the notes after them.", "values": {"refractive_index_at_long_wavelengths": 2.35, "electronic_permittivity": 5.54, "refractive_index_at_589_nm": 2.52, "refractive_index_at_589_nm_by_polarisation": {"along b": 2.39, "at 6° from c": 2.51, "nearly perpendicular to the bc plane": 2.66}, "birefringence_at_long_wavelengths": 0.196, "birefringence_at_589_nm": 0.273, "abbe_number": 10, "onset_of_direct_absorption_at_1_per_μm_eV": 3.22, "onset_above_band_gap_eV": 0.15, "onset_of_direct_absorption_at_10_per_μm_eV": 3.58, "direct_absorption_at_589_nm_per_μm": 0, "efficiency_of_an_ideal_solar_cell_0.5_μm_thick_by_direct_absorption_percent": 2.6}, "structure": {"cell": {"a": 9.501, "b": 10.286, "c": 16.526, "beta": 121.13}, "sites": [["Bi", "4e", 0.0163, -0.0001, 0.2621], ["Hg", "4e", 0.1414, 0.2493, 0.5471], ["Hg", "4e", 0.1753, 0.7508, 0.0517], ["Hg", "4e", 0.4742, 0.2378, 0.4866], ["Hg", "4e", 0.4908, 0.0083, 0.1475], ["Se", "4e", 0.458, 0.2514, 0.132], ["Se", "4e", 0.4924, 0.7364, 0.6525], ["Cl", "4e", 0.073, 0.2495, 0.3075], ["Cl", "4e", 0.1933, 0.5021, 0.1689], ["Cl", "4e", 0.2088, 0.006, 0.1893], ["Cl", "4e", 0.2431, 0.5485, 0.4133], ["Cl", "4e", 0.2678, 0.529, 0.9435]], "relaxed_in": "r²SCAN+rVV10", "starting_structure": "a calculated one from the Materials Project"}, "ground_state": {"method": "r²SCAN+rVV10", "program": "dft", "energy_above_hull_meV_per_atom": 0, "magnetic_order": "none"}, "notes_on_the_results": {"notes": ["Every transition is moved up by 0.44 eV, which makes the least direct gap 3.14 eV, as in HSE06. The band gap in HSE06 is 3.06 eV, and without phonons nothing is absorbed between the two.", "The transition across r²SCAN+rVV10's least direct gap, at the zone-boundary point k = (0.5, 0, 0), is forbidden or nearly so: its Kane energy 2|p|²/m is under 0.01 eV. The first transition at that point whose mean Kane energy is 1 eV or more lies 0.05 eV higher.", "Some polarisation reaches 1 per μm at 3.19 eV, and at 3.45 eV all of them do, a spread of 0.26 eV. The first polarisation lies at 53° from c and the last along b, 90° apart.", "Up to 10 eV, the mean ε₂, smoothed by 0.1 eV, has a peak of 9.9 at 4.1 eV.", "Sunlight (AM1.5G) offers 1.5 mA/cm² above the band gap of 3.06 eV, of which a film 500 nm thick on a mirror, with no reflection at its front, absorbs 1.0 by direct transitions. With only the radiative loss of a perfect absorber with that gap, a film's efficiency would be 2.6%.", "Spin–orbit coupling, which is left out, narrows the least direct gap by 0.56 eV, and may move the onsets by as much. The Abbe number would be lower, with the edge so near to blue light. A solar cell's efficiency could be far from this one.", "The remaining notes are on the crystal's structure and ground state.", "The ground state's band edges weren't searched for again with spin–orbit coupling, so its gap with that may be too wide."]}, "run_times": {"this_property": ["HSE06 single point with band energies (48 atoms, 4 k-points, bands at 6 k-points): 2.0 min on 32 vCPUs (Intel Xeon).", "r²SCAN+rVV10 single point with independent-particle optics (48 atoms, 12 k-points, 567 bands, k·p interpolation between the k-points): 1.8 min on 16 vCPUs (Intel Xeon).", "r²SCAN+rVV10 single point with independent-particle optics (48 atoms, 12 k-points, 1 k-point for the optics, 102 empty bands): 53 s on 16 vCPUs (AMD EPYC).", "Together these used 1.8 vCPU-hours."]}}